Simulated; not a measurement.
{"formula": "Re3B", "space_group": "Cmcm", "property": "the thermal expansion, the Grüneisen parameter, and the volume and bulk modulus when warm", "method": {"name": "quasi-harmonic phonons, starting from the crystal as relaxed in r²SCAN", "program": "The DFT code; the learned potential PET-OMAD; the learned potential PET-MAD; the learned potential PET-OMat", "settings": {"functional": "PBEsol", "axes": false}, "run_in": "PBEsol", "in_general": "Phonons at a few wavevectors are calculated with the crystal pulled and pushed, after relaxing it in the chosen functional. Grüneisen's relation gives the expansion, at the volume of 0 K. Further anharmonicity and magnetic disorder are left out. For 50 simple crystals at 300 K, PBEsol and r²SCAN were typically 5–10% off measurement, and one time in ten a quarter off (Adachi, 2009; Corruccini and Gniewek, 1961; others). The DFT code gives the forces and stresses. Our own scripts take the compliance and the phonons by finite differences, and sum over the modes. Learned potentials, on structures that they relaxed, usually guide the choice of wavevectors and swelling.", "caveats": ["This is the usual orthorhombic Re₃B. A monoclinic form has been made under high pressure, of which we have no coordinates."]}, "structure": {"cell": {"a": 2.897, "b": 9.341, "c": 7.279}, "sites": [["Re", "4c", 0, 0.0754, 0.25], ["Re", "8f", 0, 0.3665, 0.0646], ["B", "4c", 0, 0.7542, 0.25]], "relaxed_in": "r²SCAN", "starting_structure": "a measured one from the Crystallography Open Database"}, "values": {"mean_linear_thermal_expansion_at_300_K_by_PBEsol_in_10⁻⁶/K": null, "mean_linear_thermal_expansion_from_300_to_1000_K_by_PBEsol_in_10⁻⁶/K": null, "mean_Grüneisen_parameter_at_300_K_by_PBEsol": null, "thermal_pressure_coefficient_at_300_K_by_PBEsol_in_MPa/K": null, "Reuss_bulk_modulus_at_300_K_by_PBEsol_in_GPa": null, "heat_capacity_at_constant_pressure_at_300_K_by_PBEsol_in_J/(K·mol_of_atoms)": null, "volume_at_300_K_with_vibrations_by_PBEsol_in_Å³_per_atom": null, "mean_linear_thermal_expansion_at_300_K_in_the_full_quasi-harmonic_approximation_by_PBEsol_in_10⁻⁶/K": null, "share_of_the_positive_part_of_the_expansion_at_300_K_that_modes_with_a_negative_Grüneisen_parameter_cancel_by_PBEsol_in_%": null}, "notes_on_the_results": {"notes": ["Thermal expansion, quasi-harmonic to first order, in the DFT code with PBEsol, after relaxing the crystal again in that method, to 12.21 Å³ per atom. The expansion isn't settled, since in the learned potential PET-OMat, which relaxes the structure in place of DFT, the crystal has an imaginary mode of 50i cm⁻¹ at rest or under a slight strain, and in DFT a shear, with a strain of up to 2% and the atoms shifted by up to 0.09 Å in the way that the learned potential PET-MAD predicts, lowers its energy by only 1.6 meV per atom with nothing relaxed. With little or no gap, the k-points can feign a fall of several meV per atom, and this tool trusts one only from 10, so whether the crystal is unstable isn't known. The numbers that follow may be far off, and aren't counted as results. The phonons are frozen waves at 7 special wavevectors, in supercells of up to 32 atoms, with the crystal pulled and pushed by up to 0.8%. As a check, a set that samples the zone more coarsely (3 special wavevectors, in supercells of up to 16 atoms) gives a mean coefficient of 5.4 × 10⁻⁶/K and a mean Grüneisen parameter of 2.11. Both sets were chosen by the learned potentials PET-OMAD and PET-MAD, which give 5.6 and 4.5 × 10⁻⁶/K for the mean coefficient, on structures that the potentials relaxed and DFT didn't.", "At 300 K the mean linear coefficient is 5.3 × 10⁻⁶/K. The mean coefficient is 3.3 at 100 K, 4.7 at 200 K, 5.6 at 400 K, 5.7 at 500 K, 5.9 at 700 K, 6.0 at 1000 K and 6.1 at 1300 K, and averages 5.8 from 300 to 1000 K. The modes and the stiffness are kept as at 0 K, so a real crystal's coefficient usually rises further when hot.", "At 300 K the coefficient is the mean Grüneisen parameter, 2.07, times the heat capacity, 2.96 J/(K cm³), over three times the bulk modulus, 387.3 GPa by Reuss's bound, all at the volume that zero-point motion gives at 0 K. The first two multiply to the thermal pressure coefficient, by which the pressure rises at fixed volume: 6.13 MPa/K. The full quasi-harmonic approximation, which lets the crystal soften as it swells and here, as a simplification, takes each frequency as a straight line in the strain, gives 5.4 × 10⁻⁶/K, which is no surer.", "The lowest third of the modes, at 117 cm⁻¹ on average and with 99% of their kinetic energy on Re, have a Grüneisen parameter of 2.00, and add 1.9 × 10⁻⁶/K to the mean coefficient. For the middle third (168 cm⁻¹, 99% on Re) those are 2.23 and 2.0, and for the highest (468 cm⁻¹, 73% on B) 2.01 and 1.3. In the coarser set of wavevectors the parameters differ from these by up to 0.13, and the frequencies by up to 3%. No mode at these wavevectors has a negative Grüneisen parameter.", "Zero-point motion changes the static crystal's volume by +0.30%, and warming to 300 K by a further +0.32%, which makes 12.29 Å³ per atom. That takes the bulk modulus from the static crystal's 391.8 GPa to 382.6. The heat capacity at 300 K is 21.9 J/(K·mol of atoms) at constant volume, and 22.1 at constant pressure. Of each, 0.4 is the electrons'.", "The calculated modes' frequencies follow, in cm⁻¹ at the volume of 0 K, with each one's Grüneisen parameter under an even pressure in brackets. At q = (0, 0, 1/2), which stands for 6.2% of the zone: 2 × 41 (3.02), 2 × 81 (1.61), 2 × 109 (2.24), 2 × 136 (2.17), 2 × 151 (2.06), 2 × 156 (1.84), 2 × 164 (1.64), 2 × 183 (2.44), 2 × 193 (2.59), 2 × 453 (2.23), 2 × 545 (1.74), 2 × 666 (1.39). At q = (0, 1/2, 1/2), which stands for 12.5% of the zone: 2 × 69 (1.79), 2 × 96 (1.58), 2 × 105 (2.65), 2 × 138 (1.94), 2 × 144 (2.06), 2 × 155 (2.02), 2 × 160 (1.65), 2 × 179 (2.71), 2 × 199 (2.32), 2 × 455 (2.22), 2 × 544 (1.75), 2 × 668 (1.39). At q = (1, 0, 1/2) ≡ (0, 1, 1/2), which stands for 6.2% of the zone: 2 × 83 (2.03), 2 × 106 (2.04), 2 × 122 (1.64), 2 × 127 (1.78), 2 × 130 (2.26), 2 × 152 (1.87), 2 × 164 (2.46), 2 × 171 (2.58), 2 × 201 (2.16), 2 × 454 (2.20), 2 × 541 (1.76), 2 × 670 (1.38). At q = (1/4, 1/4, 1/2), which stands for 25.0% of the zone: 2 × 87 (1.96), 2 × 106 (1.76), 2 × 139 (1.86), 2 × 144 (1.96), 2 × 159 (2.05), 2 × 165 (2.29), 2 × 173 (2.12), 2 × 185 (2.36), 2 × 192 (2.33), 2 × 436 (2.31), 2 × 539 (1.78), 2 × 695 (1.34). At q = (1/4, 3/4, 1/2), which stands for 25.0% of the zone: 2 × 97 (1.96), 2 × 110 (1.83), 2 × 130 (1.89), 2 × 141 (1.92), 2 × 151 (2.09), 2 × 170 (2.03), 2 × 174 (2.57), 2 × 183 (2.46), 2 × 196 (2.14), 2 × 438 (2.28), 2 × 541 (1.79), 2 × 695 (1.34). At q = (1/2, 1/2, 1/2), which stands for 12.5% of the zone: 2 × 115 (2.54), 2 × 121 (2.03), 2 × 132 (2.13), 2 × 148 (1.99), 2 × 153 (2.41), 2 × 167 (2.00), 2 × 177 (2.65), 2 × 185 (2.18), 2 × 194 (2.18), 2 × 436 (2.30), 2 × 537 (1.78), 2 × 727 (1.28). At q = (1/2, 0, 1/2), which stands for 12.5% of the zone: 2 × 113 (2.77), 2 × 119 (1.81), 2 × 134 (2.12), 2 × 147 (2.01), 2 × 154 (2.58), 2 × 165 (2.08), 2 × 176 (2.48), 2 × 184 (2.18), 2 × 195 (2.23), 2 × 436 (2.31), 2 × 538 (1.79), 2 × 727 (1.28). Here q is in the reciprocal axes of the conventional cell. After ≡ comes the shortest equivalent wavevector.", "In DFT the crystal is stable at the wavevectors that give these numbers, near the volume that zero-point motion gives it. The electrons are smeared by 0.25 eV, which can hide an instability that comes from states near the Fermi level. The crystal is stable throughout the zone in the learned potentials PET-OMAD and PET-MAD, on structures that the potentials relaxed and DFT didn't. If it has a very soft mode after all, DFT's wavevectors miss what that adds. Left out are defects, melting and other changes of phase, and any anharmonicity beyond the modes' shift with strain."]}, "run_times": {"this_calculation": ["PBEsol single point, 53 runs: from 6 s (8 atoms, 96 k-points) to 55 s (16 atoms, 168 k-points) on 4 vCPUs, summing to 24 min.", "PBEsol single point, 42 runs: from 8 s (24 atoms, 480 k-points) to 76 s (32 atoms, 84 k-points) on 16 vCPUs, summing to 20 min.", "PBEsol relaxation (8 atoms, 432 k-points, 6 steps): 15 s on 4 vCPUs (Intel Xeon).", "PBEsol relaxation (8 atoms, 960 k-points, 5 steps): 8 s on 16 vCPUs (AMD EPYC).", "The learned potential PET-OMAD, relaxation, and quasi-harmonic phonons in supercells (8-atom unit cell): 49 s on 4 vCPUs (AMD EPYC).", "The learned potential PET-MAD, relaxation, and quasi-harmonic phonons in supercells (8-atom unit cell): 61 s on 4 vCPUs (AMD EPYC).", "The learned potential PET-OMat, relaxation, and quasi-harmonic phonons in supercells (8-atom unit cell): 48 s on 4 vCPUs (AMD EPYC).", "The learned potential PET-MAD, search for soft phonons and shears in small supercells, with nothing relaxed (8-atom unit cell, 13 irreducible q-points): 32 s on 4 vCPUs (AMD EPYC).", "The learned potential PET-OMat, search for soft phonons and shears in small supercells, with nothing relaxed (8-atom unit cell, 13 irreducible q-points): 25 s on 4 vCPUs (AMD EPYC).", "Together these used 7.3 vCPU-hours."]}}